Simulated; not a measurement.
{"formula": "Zn2GaTaN4", "space_group": "Pmn2_1", "property": "infrared spectrum", "method": {"name": "r²SCAN, from the harmonic vibrations at Γ and the Born charges", "program": "dft", "known_error": "In our tests of r²SCAN on 200 measured infrared and Raman lines of 41 crystals, half of the frequencies were within 1.6% and nine in ten within 7%, soft ones worst, but no intensity was compared with a measurement."}, "notes": ["By symmetry, the optical modes are 10A2, seen in Raman spectra alone; and 13A1 + 9B1 + 13B2, seen in both Raman and infrared spectra.", "Only a few kinds of bond are examined in naming a mode's motion, so it may also stretch others.", "The lines are at their harmonic, transverse frequencies. Stability away from Γ wasn't calculated. Intensities are areas, averaged over directions and for a mole of the formula as it's written. A relative one has the largest as 100, and is null where symmetry forbids the line. Brackets give the direction of the field that is absorbed. Only the main shares of the kinetic energy are given.", "The values leave out spin–orbit coupling.", "The remaining notes are on the crystal's structure and ground state.", "The gap in r²SCAN is typically 20 to 30% too narrow, by our tests."], "structure": {"cell": {"a": 6.546, "b": 5.661, "c": 5.277}, "sites": [["Zn", "4b", 0.2498, 0.1685, 0], ["Ga", "2a", 0, 0.6732, -0.0002], ["Ta", "2a", 0, 0.3335, 0.5006], ["N", "2a", 0, 0.3498, 0.134], ["N", "2a", 0, 0.6536, 0.6306], ["N", "4b", 0.2503, 0.1735, 0.6117]], "relaxed_in": "r²SCAN", "starting_structure": "a calculated one from the Alexandria database"}, "values": {"infrared_active_lines": 35, "strongest_line_cm-1": 642, "its_intensity_km_per_mol": 1881, "total_intensity_km_per_mol": 7865, "highest_polar_longitudinal_frequency_cm-1": 825, "lines": [{"frequency_cm-1": 105, "symmetry": "A2", "relative_intensity": null, "raman_active": true, "kinetic_energy": "Ta 60%, Ga 25%"}, {"frequency_cm-1": 112, "symmetry": "A1 (∥ c)", "relative_intensity": 0, "raman_active": true, "kinetic_energy": "Ta 52%, Zn 36%"}, {"frequency_cm-1": 118, "symmetry": "A2", "relative_intensity": null, "raman_active": true, "kinetic_energy": "Zn 87%"}, {"frequency_cm-1": 128, "symmetry": "B2 (∥ b)", "relative_intensity": 0, "raman_active": true, "kinetic_energy": "Ta 77%"}, {"frequency_cm-1": 140, "symmetry": "A2", "relative_intensity": null, "raman_active": true, "kinetic_energy": "Zn 94%"}, {"frequency_cm-1": 143, "symmetry": "A1 (∥ c)", "relative_intensity": 0, "raman_active": true, "kinetic_energy": "Ga 42%, Zn 28%, Ta 22%"}, {"frequency_cm-1": 151, "symmetry": "B2 (∥ b)", "relative_intensity": 0, "raman_active": true, "kinetic_energy": "Zn 53%, Ga 39%"}, {"frequency_cm-1": 153, "symmetry": "B1 (∥ a)", "relative_intensity": 0, "raman_active": true, "kinetic_energy": "Zn 65%, Ta 27%"}, {"frequency_cm-1": 155, "symmetry": "B1 (∥ a)", "relative_intensity": 0, "raman_active": true, "kinetic_energy": "Zn 85%"}, {"frequency_cm-1": 177, "symmetry": "A1 (∥ c)", "relative_intensity": 2, "raman_active": true, "kinetic_energy": "Zn 57%, Ta 34%"}, {"frequency_cm-1": 177, "symmetry": "B1 (∥ a)", "relative_intensity": 0, "raman_active": true, "kinetic_energy": "Zn 90%"}, {"frequency_cm-1": 179, "symmetry": "A2", "relative_intensity": null, "raman_active": true, "kinetic_energy": "Zn 96%"}, {"frequency_cm-1": 189, "symmetry": "A1 (∥ c)", "relative_intensity": 0, "raman_active": true, "kinetic_energy": "Zn 71%, Ga 19%"}, {"frequency_cm-1": 190, "symmetry": "B2 (∥ b)", "relative_intensity": 0, "raman_active": true, "kinetic_energy": "Zn 58%, Ta 22%, Ga 18%"}, {"frequency_cm-1": 201, "symmetry": "B2 (∥ b)", "relative_intensity": 2, "raman_active": true, "kinetic_energy": "Zn 62%, Ta 27%"}, {"frequency_cm-1": 231, "symmetry": "A1 (∥ c)", "relative_intensity": 2, "raman_active": true, "kinetic_energy": "Ga 60%, Zn 22%"}, {"frequency_cm-1": 235, "symmetry": "A2", "relative_intensity": null, "raman_active": true, "kinetic_energy": "Ga 60%, Ta 27%"}, {"frequency_cm-1": 236, "symmetry": "B2 (∥ b)", "relative_intensity": 1, "raman_active": true, "kinetic_energy": "Ga 51%, Zn 45%"}, {"frequency_cm-1": 251, "symmetry": "A1 (∥ c)", "relative_intensity": 1, "raman_active": true, "kinetic_energy": "Zn 48%, Ga 38%"}, {"frequency_cm-1": 257, "symmetry": "B1 (∥ a)", "relative_intensity": 3, "raman_active": true, "kinetic_energy": "Ga 57%, Ta 21%, Zn 18%"}, {"frequency_cm-1": 260, "symmetry": "B2 (∥ b)", "relative_intensity": 0, "raman_active": true, "kinetic_energy": "Ga 46%, Zn 37%"}, {"frequency_cm-1": 417, "symmetry": "A2", "relative_intensity": null, "raman_active": true, "kinetic_energy": "N 92%"}, {"frequency_cm-1": 429, "symmetry": "B1 (∥ a)", "relative_intensity": 37, "raman_active": true, "kinetic_energy": "N 92%"}, {"frequency_cm-1": 443, "symmetry": "A1 (∥ c)", "relative_intensity": 59, "raman_active": true, "kinetic_energy": "N 90%"}, {"frequency_cm-1": 458, "symmetry": "A2", "relative_intensity": null, "raman_active": true, "kinetic_energy": "N 95%"}, {"frequency_cm-1": 467, "symmetry": "B2 (∥ b)", "relative_intensity": 31, "raman_active": true, "kinetic_energy": "N 91%"}, {"frequency_cm-1": 489, "symmetry": "B1 (∥ a)", "relative_intensity": 0, "raman_active": true, "kinetic_energy": "N 100%"}, {"frequency_cm-1": 495, "symmetry": "A1 (∥ c)", "relative_intensity": 18, "raman_active": true, "kinetic_energy": "N 89%", "motion": "stretches Ga–N"}, {"frequency_cm-1": 516, "symmetry": "B2 (∥ b)", "relative_intensity": 13, "raman_active": true, "kinetic_energy": "N 93%", "motion": "stretches Ga–N"}, {"frequency_cm-1": 516, "symmetry": "A2", "relative_intensity": null, "raman_active": true, "kinetic_energy": "N 93%"}, {"frequency_cm-1": 520, "symmetry": "B1 (∥ a)", "relative_intensity": 0, "raman_active": true, "kinetic_energy": "N 94%"}, {"frequency_cm-1": 542, "symmetry": "B1 (∥ a)", "relative_intensity": 0, "raman_active": true, "kinetic_energy": "N 94%"}, {"frequency_cm-1": 555, "symmetry": "B2 (∥ b)", "relative_intensity": 30, "raman_active": true, "kinetic_energy": "N 95%"}, {"frequency_cm-1": 557, "symmetry": "A1 (∥ c)", "relative_intensity": 0, "raman_active": true, "kinetic_energy": "N 94%", "motion": "stretches Ga–N"}, {"frequency_cm-1": 560, "symmetry": "A2", "relative_intensity": null, "raman_active": true, "kinetic_energy": "N 93%", "motion": "stretches Ga–N"}, {"frequency_cm-1": 582, "symmetry": "B2 (∥ b)", "relative_intensity": 4, "raman_active": true, "kinetic_energy": "N 96%", "motion": "stretches Ga–N"}, {"frequency_cm-1": 596, "symmetry": "A1 (∥ c)", "relative_intensity": 0, "raman_active": true, "kinetic_energy": "N 99%", "motion": "stretches Ga–N"}, {"frequency_cm-1": 642, "symmetry": "B1 (∥ a)", "relative_intensity": 100, "raman_active": true, "kinetic_energy": "N 91%", "motion": "stretches Ta–N"}, {"frequency_cm-1": 665, "symmetry": "A2", "relative_intensity": null, "raman_active": true, "kinetic_energy": "N 91%", "motion": "stretches Ta–N"}, {"frequency_cm-1": 674, "symmetry": "A1 (∥ c)", "relative_intensity": 22, "raman_active": true, "kinetic_energy": "N 93%", "motion": "stretches Ta–N"}, {"frequency_cm-1": 688, "symmetry": "A1 (∥ c)", "relative_intensity": 51, "raman_active": true, "kinetic_energy": "N 94%", "motion": "stretches Ta–N"}, {"frequency_cm-1": 689, "symmetry": "B2 (∥ b)", "relative_intensity": 7, "raman_active": true, "kinetic_energy": "N 94%", "motion": "stretches Ta–N"}, {"frequency_cm-1": 739, "symmetry": "B2 (∥ b)", "relative_intensity": 29, "raman_active": true, "kinetic_energy": "N 95%", "motion": "stretches Ta–N"}, {"frequency_cm-1": 816, "symmetry": "A1 (∥ c)", "relative_intensity": 0, "raman_active": true, "kinetic_energy": "N 100%", "motion": "stretches Ta–N"}, {"frequency_cm-1": 821, "symmetry": "B2 (∥ b)", "relative_intensity": 0, "raman_active": true, "kinetic_energy": "N 99%", "motion": "stretches Ta–N"}]}, "ground_state": {"method": "r²SCAN", "program": "dft", "energy_above_hull_meV_per_atom": 2, "magnetic_order": "none"}, "notes_on_the_results": {"notes": ["The Born charges, as means over directions and each element's atoms, are 2.07 for Zn, 2.93 for Ga, 3.81 for Ta and −2.72 for N. A line's dipole needn't follow from the mean Born charges, since their principal values run from 2.26 to 3.42 for Ga and from −4.38 to −1.92 for N."]}, "run_times": {"this_property": ["r²SCAN DFPT Γ-point phonons, permittivity and Born charges with their ground state (16 atoms, 48 k-points, further k-points of its own for the field's response): 40 s on 16 vCPUs (AMD EPYC)."]}}